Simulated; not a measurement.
{"property": "migration barrier of a dopant or an impurity", "host": "Al2O3", "host_structure": "corundum", "guest": "Br", "defect": "interstitial Br", "charge": -1, "unpaired_electrons": 0, "choice_of_charge": "A rough first look in r²SCAN tried the charges +1 and −1. This one was taken as the lowest of those over part of the gap. It needn't be the stable one at a given Fermi level.", "definition": "The highest point of the lowest path that was found on which the guest can travel without end in at least one direction, counted from the defect's lowest form (a form is a relaxed local minimum), at a fixed charge and spin. As for diffusion in equilibrium, the path needn't pass through that form, though a guest that starts there has to get out of it first. The guest may take a host atom's site while that atom stays beside it (within 3.3 Å for the lowest form, unless the path has a lower one, and about 4.7 Å on the way, or 0.3 Å more in the larger cell). It leaves out the energy to form the defect, and any trapping at others.", "method": "Plane-wave PAW DFT in our DFT code, on the host's r²SCAN lattice, with the supercell fixed and all atoms free. Forms were relaxed from many starts and joined by climbing-image elastic bands, in r²SCAN at 420 eV, in 80 sites with one mean-value k-point. The search then went on from its low forms and hops in 270 sites with the Γ point. In all it took 150 relaxations and 132 bands in r²SCAN. r²SCAN's barrier is from single points on the deciding structures, at 520 eV with one mean-value k-point. HSE06's adds to each of those the change from r²SCAN to HSE06 in the 80-site cell, where both relaxed the forms and the bands. HSE06 had no search of its own. The barrier has no spin polarisation. Single points at 420 eV, with the searches' k-points, then tested the lowest form and the highest saddle against r²SCAN's triplet and, if that lay under 2.5 eV above, against a start with opposite spins. Warnings about magnetism can come from those. A charged cell has a uniform background, and no correction, which would nearly cancel in a barrier. There is no zero-point, thermal, spin–orbit or added dispersion term.", "known_errors": "Against measured barriers of interstitials, r²SCAN missed 13 in covalent semiconductors, mostly silicon, by 0.11 eV on average (at worst 0.75 too low); 5 of H, Li and He in TiO₂, SnO₂ and In₂O₃ by 0.42 eV on average (at worst 1.15 too low); and 10 loosely measured ones, most in nitrides, by 0.43 eV on average (at worst 1.15 too low). HSE06 did about as well. None was of a halogen or in HfO₂, ZrO₂ or Al₂O₃, and a measured barrier can include trapping or be along a harder direction. The search can miss a lower form or path. A second one, with other random starts and twice the effort, moved 3 of 97 barriers by over 0.1 eV. VASP, on the same structures, came within 0.02 eV of 18 r²SCAN barriers of closed-shell defects in hosts with a gap, on average, and 0.11 at worst.", "migration_barrier_eV": {"r2SCAN": 1.61, "HSE06": 1.54}, "r2SCAN_barrier_is_for_travel": "in all three dimensions", "directions": {"about": "These are r²SCAN's as relaxed, and those by extent count from form A. Directions and planes are in the conventional cell, and stand for their equivalents, which together may span more dimensions than one path does. All but the lowest had a lighter search, and so are upper bounds.", "r2SCAN_barriers_by_extent_of_travel_eV": {"in all three dimensions": 1.61}, "if_it_never_rests_on_a_host_site": {"r2SCAN_barrier_eV": 2.69, "from_a_form_whose_r2SCAN_energy_is_eV": 0.98, "which_is": "Br 0.8 Å from a site of O, with a displaced O atom 2.5 Å from it. Nearest to the guest are 3 Al at 2.16 to 2.28 Å and 6 O at 2.45 to 2.67 Å."}}, "path": {"about": "Structures and energies here are r²SCAN's as relaxed, before the final single points, and energies count from form A. A letter stands for all of a form's copies by symmetry, and a hop may be taken either way. Up to five of the lowest forms are listed, with those on the path. Other atoms than those named may lie well off their sites.", "forms": {"A": {"r2SCAN_energy_eV": 0.0, "is": "Br on a site of O, with a displaced O atom 2.8 Å from it. Nearest to the guest are 4 Al at 2.24 to 2.36 Å and 6 O at 2.67 to 2.79 Å."}, "B": {"r2SCAN_energy_eV": 0.18, "is": "Br 0.3 Å from a site of O, with a displaced O atom 2.6 Å from it. Nearest to the guest are 4 Al at 2.23 to 2.44 Å and 6 O at 2.63 to 2.78 Å."}, "C": {"r2SCAN_energy_eV": 0.41, "is": "Br on a site of O, with a displaced O atom 3.5 Å from it. Nearest to the guest are 4 Al at 2.19 to 2.35 Å and 4 O at 2.53 to 2.73 Å."}, "D": {"r2SCAN_energy_eV": 0.98, "is": "Br 0.8 Å from a site of O, with a displaced O atom 2.5 Å from it. Nearest to the guest are 3 Al at 2.16 to 2.28 Å and 6 O at 2.45 to 2.67 Å."}}, "hops": [{"hop": 1, "between": ["A", "A"], "largest_moves": "O by 2.9 Å, O by 1.2 Å and O by 1.2 Å", "r2SCAN_energies_along_it_eV": [0.0, 0.37, 1.1, 1.17, 1.16, 1.15, 1.06, 0.23, 0.0]}, {"hop": 2, "between": ["A", "C"], "largest_moves": "O by 1.1 Å and O by 1.1 Å", "r2SCAN_energies_along_it_eV": [0.0, 0.37, 0.83, 0.63, 0.41]}, {"hop": 3, "between": ["C", "B"], "largest_moves": "O by 1.3 Å and O by 1.2 Å", "r2SCAN_energies_along_it_eV": [0.41, 0.91, 0.62, 0.28, 0.18]}, {"hop": 4, "between": ["D", "B"], "largest_moves": "O by 1.1 Å and Br by 0.7 Å", "r2SCAN_energies_along_it_eV": [0.98, 1.16, 0.94, 0.4, 0.18]}, {"hop": 5, "between": ["D", "D"], "largest_moves": "O by 1.5 Å, Br by 1.5 Å and O by 1.4 Å", "r2SCAN_energies_along_it_eV": [0.98, 1.16, 1.2, 1.4, 1.61, 1.22, 1.16, 0.98], "is_the_highest": true}], "a_sequence_of_hops_that_repeats": [1, 2, 3, 4, 5, 4, 3, 2], "at_the_highest_saddle": "Nearest to the guest are 5 Al at 2.18 to 2.58 Å and at least 7 O at 2.30 to 2.71 Å."}, "r2SCAN_as_relaxed_by_sites_in_the_supercell_eV": {"80": 1.62, "270": 1.61, "80, for the larger cell's form and saddle": 1.62}, "structures": {"about": "The cells are the host's r²SCAN ones. The atoms are those within 4.5 Å of the guest, in Å from it, as r²SCAN relaxed them. The saddle needn't lie beside the lowest form.", "space_group": "R-3c (167)", "conventional_cell_ang": [[4.759, 0.0, 0.0], [-2.379, 4.121, 0.0], [0.0, 0.0, 12.995]], "supercell_ang": [[-7.138, -12.364, 0.0], [-7.138, 12.364, 0.0], [0.0, -8.242, -12.995]], "lowest_form": ["Br 0.00 0.00 0.00", "Al 1.94 0.23 -1.09", "Al -0.92 1.76 1.05", "Al -0.95 -1.41 1.62", "Al -0.61 -1.37 -1.82", "O -2.33 -1.29 0.18", "O 0.84 -1.35 2.27", "O -1.66 0.08 -2.21", "O 1.03 -0.88 -2.43", "O -1.56 0.26 2.29", "O 0.63 1.55 2.24", "O 0.95 1.50 -2.20", "O 0.57 -2.56 -1.10", "O 2.58 -1.21 -0.05", "O 2.38 1.65 -0.02", "O 0.12 2.93 0.07", "O -2.46 1.62 0.07", "Al 1.44 -2.59 0.59", "O -0.35 -2.91 0.85", "Al -3.14 0.04 -0.75", "Al 1.58 0.12 3.06", "Al -0.74 1.52 -3.01", "Al 1.60 2.89 1.36", "Al 1.62 2.94 -1.31", "O -1.58 -2.81 -2.16", "O 3.22 0.25 2.18", "O -1.50 2.97 -2.12", "O 3.26 0.13 -2.23", "O -1.62 2.83 2.28", "Al -0.77 -3.87 -0.62", "Al -0.82 1.48 3.62", "O -1.93 -2.63 2.43", "Al 1.65 0.13 -3.72", "Al 1.53 -2.71 -2.78", "Al -3.25 -2.65 0.94", "Al 3.94 -1.27 1.34", "Al 4.00 1.50 0.87", "O -0.06 0.27 -4.38", "O 0.12 0.12 4.40", "Al -0.80 4.26 -0.81", "Al -3.16 2.85 -1.29", "Al 4.06 -1.30 -1.31", "Al -3.23 0.11 3.08"], "highest_saddle": ["Br 0.00 0.00 0.00", "Al -0.59 0.60 -2.01", "Al 1.87 -1.13 0.71", "O 0.46 -1.23 1.89", "O -1.76 -1.29 -0.93", "O 1.40 0.87 -1.71", "Al -0.58 0.37 2.31", "O 0.28 1.93 1.56", "Al -0.65 -2.47 -0.06", "Al 1.87 1.77 -0.14", "O -1.40 1.98 -0.95", "O 1.07 -2.30 -0.81", "O -2.29 0.47 1.37", "O 2.53 0.51 1.31", "Al 1.83 -0.95 -2.19", "O 0.12 -0.85 -3.04", "Al -3.00 -1.04 0.46", "Al -0.58 3.16 0.52", "O -1.99 -2.37 1.35", "O 0.84 3.18 -0.81", "O 3.21 -0.98 -0.81", "Al -2.98 1.75 0.00", "Al 1.78 1.78 2.65", "Al -0.55 -2.41 2.74", "O -0.06 1.82 -3.25", "O -2.09 0.37 -3.07", "O 0.88 0.45 3.62", "O -3.71 0.26 -0.84", "Al -3.00 -1.04 -2.19", "O -1.33 -0.90 3.57", "O 0.15 -3.68 1.34", "Al -0.65 3.23 -2.18", "O 2.78 -2.48 1.38", "O -2.25 3.01 1.32", "O 3.56 1.87 -0.84", "O -1.36 1.63 3.56", "O 2.54 3.02 1.31", "O -1.35 -3.93 -0.85", "Al 1.77 1.62 -3.55", "O 2.92 0.23 -3.17", "Al -2.97 1.73 2.66", "Al 1.79 -3.75 -1.67"]}, "warnings_in_any_run_including_those_set_aside": {"cutoff_below_recommended": "The cutoff of 420 eV is below the recommended 500 eV.", "neb_end_point": "The last end point is at least 0.311 eV higher than another geometry on the same side of the energy maximum, so the barrier from this end point is underestimated.", "lost_moment": "An atom or the cell lost its initial magnetic moment."}, "run_times": ["a first look at one charge, with several r²SCAN relaxations side by side, in our DFT code (81 atoms): 87 s on 16 vCPUs (AMD EPYC).", "a stretch of the search, which is many r²SCAN relaxations and elastic bands, in our DFT code, 2 runs (81 to 271 atoms): 4,883 to 5,778 s each on 16 vCPUs (AMD EPYC).", "r²SCAN single point, in our DFT code, 2 runs (81 atoms): 14 to 18 s each on 16 vCPUs (AMD EPYC).", "r²SCAN single point, at the higher cutoff and on the finer mesh, in our DFT code, 3 runs (271 atoms): 35 to 41 s each on 16 vCPUs (AMD EPYC).", "relaxations in r²SCAN and then in HSE06, in our DFT code, 2 runs (81 atoms): 32 to 36 s each on 16 vCPUs (AMD EPYC).", "elastic bands in r²SCAN and then in HSE06, with their ends' relaxations, in our DFT code (81 atoms): 194 s on 16 vCPUs (AMD EPYC).", "HSE06 single point, in our DFT code (81 atoms): 21 s on 16 vCPUs (AMD EPYC).", "r²SCAN single points that test a closed shell against spin-polarised states, in our DFT code, 3 runs (81 to 271 atoms): 32 to 106 s each on 16 vCPUs (AMD EPYC)."]}